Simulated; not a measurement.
{"formula": "Mn7Pd9", "space_group": "I4/mmm", "property": "phonon spectrum", "method": {"name": "harmonic phonons by finite displacements in r²SCAN", "program": "The DFT code for the forces and phonopy 4.13 for the interpolation, with our own scripts for the force constants and sums", "known_error": "In our tests on crystals that r²SCAN makes magnetic metals, the highest optical frequency at Γ, without any longitudinal shift, was typically 4% from the measured one and at worst 19% (12 crystals), but it gave a stable ferromagnet (hcp Co) a large imaginary mode in two programs."}, "notes": ["The force constants are from frozen waves at 4 distinct wavevectors, on a superlattice that is at least 13 Å across.", "The electrons are smeared by 0.15 eV, which weakens any anomaly that comes from the Fermi surface.", "The sums over the modes are given whether or not the crystal survives to each temperature, and leave out anharmonicity, thermal expansion, the electrons' part and the spins' part.", "The forces are those of its calculated ferrimagnetic order at 0 K.", "The k-points can move a metal's low modes far: in our tests a denser mesh raised one by half in one metal, and made a large imaginary one real in another.", "An instability that the Fermi surface causes between the calculated wavevectors could be missed, as could a weak one to a uniform strain.", "The Debye temperature is that of a Debye spectrum with the same mean frequency, and can lie far from the usual one, which rests on the sound waves.", "The dispersion's lines are in the reciprocal axes of the conventional cell, and run from Γ up to the wave that doubles the primitive cell. A point with * is interpolated, which is least sure for the lowest branches, and can make a real mode imaginary.", "Wavevectors q are in the reciprocal axes of the conventional cell.", "The remaining notes are on the crystal's structure and ground state.", "r²SCAN can give a metal moments that are too large, or that the real one lacks, and can choose the wrong order.", "r²SCAN's large moments on Mn made several metals' volumes over 5% too large in our tests."], "structure": {"cell": {"a": 8.037, "c": 7.321}, "sites": [["Mn", "2a", 0, 0, 0], ["Mn", "4c", 0, 0.5, 0], ["Mn", "8h", 0.2589, 0.2589, 0], ["Pd", "2b", 0, 0, 0.5], ["Pd", "16n", 0, 0.2518, 0.2399]], "relaxed_in": "r²SCAN", "starting_structure": "a calculated one from the Materials Cloud three-dimensional crystals database, as copied in the data set Massive Atomic Diversity"}, "values": {"has_imaginary_modes": false, "highest_frequency_cm-1": 235, "optical_frequencies_at_gamma_cm-1": [87, 87, 100, 101, 101, 103, 115, 115, 118, 122, 131, 131, 134, 138, 138, 138, 144, 144, 145, 152, 152, 161, 161, 174, 176, 182, 184, 184, 185, 185, 187, 194, 195, 198, 198, 198, 208, 208, 215, 215, 217, 218, 220, 231, 231], "frequencies_at_zone_boundary_cm-1": {"q = (1/2, 0, 1/2)": [57, 60, 87, 88, 93, 98, 99, 100, 108, 110, 112, 117, 122, 126, 128, 129, 132, 137, 138, 140, 145, 148, 148, 150, 153, 158, 163, 165, 171, 175, 181, 182, 189, 197, 197, 201, 206, 206, 208, 209, 210, 211, 213, 220, 222, 223, 226, 228], "q = (1/2, 1/2, 0)": [65, 70, 84, 92, 92, 98, 102, 104, 105, 109, 112, 122, 123, 124, 127, 132, 133, 136, 137, 139, 140, 141, 143, 149, 150, 152, 154, 168, 176, 176, 180, 190, 194, 196, 201, 202, 203, 204, 210, 211, 212, 213, 213, 213, 222, 222, 225, 231], "q = (0, 0, 1)": [79, 79, 97, 98, 98, 99, 102, 102, 104, 107, 108, 111, 112, 115, 116, 116, 130, 130, 130, 140, 145, 145, 149, 149, 152, 158, 176, 176, 177, 182, 182, 192, 194, 195, 196, 196, 198, 198, 198, 199, 205, 208, 208, 223, 228, 232, 232, 235]}, "dispersion_cm-1": {"(ζ, 0, 0)": {"ζ = 0": [0, 0, 0, 87, 87, 100, 101, 101, 103, 115, 115, 118, 123, 131, 131, 134, 138, 138, 138, 144, 144, 145, 152, 152, 161, 161, 174, 176, 182, 184, 184, 185, 185, 187, 194, 195, 198, 198, 198, 208, 208, 215, 215, 217, 218, 220, 231, 231], "ζ = 1/2*": [56, 63, 84, 88, 93, 101, 102, 103, 107, 109, 112, 114, 119, 121, 123, 127, 128, 130, 136, 141, 143, 146, 150, 155, 156, 158, 167, 173, 175, 180, 181, 183, 188, 193, 195, 196, 197, 206, 207, 209, 212, 214, 214, 216, 222, 228, 228, 229], "ζ = 1": [79, 79, 97, 98, 98, 99, 102, 102, 104, 107, 108, 111, 112, 115, 116, 116, 130, 130, 130, 140, 145, 145, 149, 149, 152, 158, 176, 176, 177, 182, 182, 192, 194, 195, 196, 196, 198, 198, 198, 199, 205, 208, 208, 223, 228, 232, 232, 235]}, "(ζ, ζ, 0)": {"ζ = 0": [0, 0, 0, 87, 87, 100, 101, 101, 103, 115, 115, 118, 123, 131, 131, 134, 138, 138, 138, 144, 144, 145, 152, 152, 161, 161, 174, 176, 182, 184, 184, 185, 185, 187, 194, 195, 198, 198, 198, 208, 208, 215, 215, 217, 218, 220, 231, 231], "ζ = 1/4*": [35, 47, 70, 89, 91, 93, 101, 101, 107, 109, 118, 118, 122, 125, 128, 130, 136, 137, 138, 139, 145, 147, 149, 153, 155, 159, 166, 174, 176, 178, 179, 185, 189, 190, 197, 198, 201, 202, 209, 210, 210, 213, 215, 215, 220, 223, 227, 231], "ζ = 1/2": [65, 70, 84, 92, 92, 98, 102, 104, 105, 109, 112, 122, 123, 124, 127, 132, 133, 136, 137, 139, 140, 141, 143, 149, 150, 152, 154, 168, 176, 176, 180, 190, 194, 196, 201, 202, 203, 204, 210, 211, 212, 213, 213, 213, 222, 222, 225, 231]}, "(0, 0, ζ)": {"ζ = 0": [0, 0, 0, 87, 87, 100, 101, 101, 103, 115, 115, 118, 123, 131, 131, 134, 138, 138, 138, 144, 144, 145, 152, 152, 161, 161, 174, 176, 182, 184, 184, 185, 185, 187, 194, 195, 198, 198, 198, 208, 208, 215, 215, 217, 218, 220, 231, 231], "ζ = 1/2*": [68, 68, 94, 95, 95, 96, 103, 104, 106, 106, 113, 117, 118, 118, 129, 131, 134, 135, 136, 137, 137, 140, 140, 147, 156, 156, 164, 164, 182, 188, 188, 189, 192, 192, 194, 196, 196, 202, 202, 202, 213, 214, 214, 216, 226, 227, 229, 229], "ζ = 1": [79, 79, 97, 98, 98, 99, 102, 102, 104, 107, 108, 111, 112, 115, 116, 116, 130, 130, 130, 140, 145, 145, 149, 149, 152, 158, 176, 176, 177, 182, 182, 192, 194, 195, 196, 196, 198, 198, 198, 199, 205, 208, 208, 223, 228, 232, 232, 235]}}, "density_of_states": {"bin_width_cm-1": 20, "percent_of_modes": [0, 0, 1, 3, 9, 12, 15, 14, 8, 13, 16, 8]}, "mean_frequency_cm-1": 156, "mean_frequency_by_element_cm-1": {"Mn": 180, "Pd": 137}, "debye_temperature_of_the_mean_frequency_K": 299, "widest_gap_cm-1": 0, "zero_point_energy_meV_per_atom": 29.0, "vibrational_free_energy_meV_per_atom": {"50 K": 29, "100 K": 25, "200 K": 6, "298 K": -24, "600 K": -160, "1000 K": -400}, "vibrational_entropy_J_per_K_mol_atoms": {"50 K": 2.8, "100 K": 11.1, "200 K": 24.8, "298 K": 34.1, "600 K": 51.0, "1000 K": 63.7}, "isochoric_heat_capacity_J_per_K_mol_atoms": {"50 K": 7.0, "100 K": 16.6, "200 K": 22.3, "298 K": 23.7, "600 K": 24.6, "1000 K": 24.8}, "isochoric_specific_heat_at_298_K_J_per_g_K": 0.283, "mean_on_site_force_constant_N_per_m": {"Mn": 110, "Pd": 129}, "rms_displacement_along_one_axis_at_298_K_Å": {"Mn": 0.078, "Pd": 0.074}, "rms_displacement_along_one_axis_at_0_K_Å": {"Mn": 0.043, "Pd": 0.036}, "rms_displacement_by_axis_at_298_K_Å": {"Mn": {"c": 0.076, "perpendicular to c": 0.079}, "Pd": {"c": 0.078, "perpendicular to c": 0.072}}}, "ground_state": {"method": "r²SCAN", "program": "dft", "energy_above_hull_meV_per_atom": 0, "magnetic_order": "ferrimagnetic"}, "notes_on_the_results": {"notes": ["The zone's boundary is listed only where a wave doubles the cell. The softest mode there has 78% of its kinetic energy on Pd and 22% on Mn. Pd moves furthest.", "The spectrum has no gap wider than 6 cm⁻¹."]}, "run_times": {"this_property": ["r²SCAN single point, 40 runs (spin-polarised): from 28 s (16 atoms, 360 k-points) to 13 min (32 atoms, 180 k-points) on 16 vCPUs, summing to 3.1 h.", "phonopy, phonon spectrum and thermal properties from given force constants (16 atoms): 3 s on 4 vCPUs (Intel Xeon).", "phonopy, phonon density of states from given force constants (16 atoms): 2 s on 4 vCPUs (Intel Xeon).", "phonopy, phonon dispersion from given force constants (16 atoms): 2 s on 4 vCPUs (Intel Xeon).", "Together these used 49 vCPU-hours."]}}